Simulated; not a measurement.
{"formula": "Sc4O4S3", "space_group": "Amm2", "property": "infrared spectrum", "method": {"name": "r²SCAN, from the harmonic vibrations at Γ and the Born charges", "program": "dft", "known_error": "In our tests of r²SCAN on 200 measured infrared and Raman lines of 41 crystals, half of the frequencies were within 1.6% and nine in ten within 7%, soft ones worst, but no intensity was compared with a measurement."}, "notes": ["By symmetry, the optical modes are 3A2, seen in Raman spectra alone; and 10A1 + 10B1 + 7B2, seen in both Raman and infrared spectra.", "Only a few kinds of bond are examined in naming a mode's motion, so it may also stretch others.", "The lines are at their harmonic, transverse frequencies. Stability away from Γ wasn't calculated. Intensities are areas, averaged over directions and for a mole of the formula as it's written. A relative one has the largest as 100, and is null where symmetry forbids the line. Brackets give the direction of the field that is absorbed. Only the main shares of the kinetic energy are given.", "The remaining notes are on the crystal's structure and ground state.", "The gap in r²SCAN is typically 20 to 30% too narrow, by our tests."], "caution": "Some of these results are doubtful; see the notes after them.", "values": {"infrared_active_lines": 27, "strongest_line_cm-1": 396, "its_intensity_km_per_mol": 3152, "total_intensity_km_per_mol": 11117, "highest_polar_longitudinal_frequency_cm-1": 624, "lines": [{"frequency_cm-1": 66, "symmetry": "B2 (∥ b)", "relative_intensity": 6, "raman_active": true, "kinetic_energy": "S 90%"}, {"frequency_cm-1": 90, "symmetry": "B1 (∥ a)", "relative_intensity": 9, "raman_active": true, "kinetic_energy": "S 67%, Sc 27%"}, {"frequency_cm-1": 138, "symmetry": "A1 (∥ c)", "relative_intensity": 2, "raman_active": true, "kinetic_energy": "S 42%, Sc 40%, O 18%"}, {"frequency_cm-1": 148, "symmetry": "B2 (∥ b)", "relative_intensity": 24, "raman_active": true, "kinetic_energy": "S 73%, Sc 24%"}, {"frequency_cm-1": 156, "symmetry": "B1 (∥ a)", "relative_intensity": 0, "raman_active": true, "kinetic_energy": "Sc 74%"}, {"frequency_cm-1": 165, "symmetry": "A2", "relative_intensity": null, "raman_active": true, "kinetic_energy": "Sc 59%, S 37%"}, {"frequency_cm-1": 194, "symmetry": "B2 (∥ b)", "relative_intensity": 0, "raman_active": true, "kinetic_energy": "Sc 93%"}, {"frequency_cm-1": 211, "symmetry": "B1 (∥ a)", "relative_intensity": 6, "raman_active": true, "kinetic_energy": "S 81%, Sc 16%"}, {"frequency_cm-1": 218, "symmetry": "A1 (∥ c)", "relative_intensity": 19, "raman_active": true, "kinetic_energy": "S 62%, Sc 37%"}, {"frequency_cm-1": 221, "symmetry": "A2", "relative_intensity": null, "raman_active": true, "kinetic_energy": "S 62%, Sc 36%"}, {"frequency_cm-1": 229, "symmetry": "B2 (∥ b)", "relative_intensity": 0, "raman_active": true, "kinetic_energy": "Sc 93%"}, {"frequency_cm-1": 244, "symmetry": "B1 (∥ a)", "relative_intensity": 0, "raman_active": true, "kinetic_energy": "Sc 82%, S 16%"}, {"frequency_cm-1": 263, "symmetry": "B1 (∥ a)", "relative_intensity": 6, "raman_active": true, "kinetic_energy": "S 74%, Sc 22%"}, {"frequency_cm-1": 263, "symmetry": "A1 (∥ c)", "relative_intensity": 15, "raman_active": true, "kinetic_energy": "Sc 50%, S 47%"}, {"frequency_cm-1": 312, "symmetry": "A1 (∥ c)", "relative_intensity": 0, "raman_active": true, "kinetic_energy": "Sc 77%, O 20%"}, {"frequency_cm-1": 324, "symmetry": "B1 (∥ a)", "relative_intensity": 4, "raman_active": true, "kinetic_energy": "Sc 64%, O 19%, S 18%"}, {"frequency_cm-1": 366, "symmetry": "A1 (∥ c)", "relative_intensity": 0, "raman_active": true, "kinetic_energy": "Sc 94%"}, {"frequency_cm-1": 380, "symmetry": "B1 (∥ a)", "relative_intensity": 86, "raman_active": true, "kinetic_energy": "O 64%, Sc 35%", "motion": "stretches Sc–O"}, {"frequency_cm-1": 381, "symmetry": "A1 (∥ c)", "relative_intensity": 0, "raman_active": true, "kinetic_energy": "O 85%", "motion": "stretches Sc–O"}, {"frequency_cm-1": 396, "symmetry": "B2 (∥ b)", "relative_intensity": 100, "raman_active": true, "kinetic_energy": "O 79%, Sc 20%", "motion": "stretches Sc–O"}, {"frequency_cm-1": 407, "symmetry": "B1 (∥ a)", "relative_intensity": 7, "raman_active": true, "kinetic_energy": "O 80%, Sc 16%", "motion": "stretches Sc–O"}, {"frequency_cm-1": 415, "symmetry": "A1 (∥ c)", "relative_intensity": 6, "raman_active": true, "kinetic_energy": "O 68%, S 17%"}, {"frequency_cm-1": 435, "symmetry": "A1 (∥ c)", "relative_intensity": 0, "raman_active": true, "kinetic_energy": "S 85%", "motion": "stretches S–S"}, {"frequency_cm-1": 460, "symmetry": "A2", "relative_intensity": null, "raman_active": true, "kinetic_energy": "O 95%", "motion": "stretches Sc–O"}, {"frequency_cm-1": 477, "symmetry": "B2 (∥ b)", "relative_intensity": 4, "raman_active": true, "kinetic_energy": "O 94%", "motion": "stretches Sc–O"}, {"frequency_cm-1": 502, "symmetry": "A1 (∥ c)", "relative_intensity": 51, "raman_active": true, "kinetic_energy": "O 81%", "motion": "stretches Sc–O"}, {"frequency_cm-1": 549, "symmetry": "B1 (∥ a)", "relative_intensity": 2, "raman_active": true, "kinetic_energy": "O 93%", "motion": "stretches Sc–O"}, {"frequency_cm-1": 560, "symmetry": "B2 (∥ b)", "relative_intensity": 3, "raman_active": true, "kinetic_energy": "O 96%", "motion": "stretches Sc–O"}, {"frequency_cm-1": 580, "symmetry": "B1 (∥ a)", "relative_intensity": 0, "raman_active": true, "kinetic_energy": "O 95%", "motion": "stretches Sc–O"}, {"frequency_cm-1": 600, "symmetry": "A1 (∥ c)", "relative_intensity": 0, "raman_active": true, "kinetic_energy": "O 90%", "motion": "stretches Sc–O"}]}, "structure": {"cell": {"a": 7.825, "b": 3.513, "c": 11.323}, "sites": [["Sc", "2a", 0, 0, 0], ["Sc", "2b", 0.5, 0, 0.0134], ["Sc", "4c", 0.2381, 0, 0.677], ["O", "2a", 0, 0, 0.5928], ["O", "2b", 0.5, 0, 0.6139], ["O", "4c", 0.2459, 0, 0.0767], ["S", "2a", 0, 0, 0.3191], ["S", "4c", 0.3642, 0, 0.3436]], "relaxed_in": "r²SCAN", "starting_structure": "a calculated one from the Alexandria database"}, "ground_state": {"method": "r²SCAN", "program": "dft", "energy_above_hull_meV_per_atom": 52, "magnetic_order": "none"}, "notes_on_the_results": {"notes": ["The second strongest line, at 380 cm⁻¹, is 86% as strong as the strongest, so a small error could make them change places.", "The Born charges, as means over directions and each element's atoms, are 4.04 for Sc, −2.75 for O and −1.72 for S. A line's dipole needn't follow from the mean Born charges, since their principal values run from −4.19 to 0.22 for S."]}, "run_times": {"this_property": ["r²SCAN DFPT Γ-point phonons, permittivity and Born charges with their ground state (11 atoms, 96 k-points, 324-point k-mesh for the density and further k-points of its own for the field's response): 84 s on 16 vCPUs (Intel Xeon)."]}}